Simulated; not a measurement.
{"formula": "Cu2GaAlO4", "space_group": "P-3m1", "property": "band gap under pressure", "method": {"name": "r²SCAN, from cells of slightly less and more volume with the shape and atoms relaxed, at 0 K", "program": "dft", "known_error": "In our tests of r²SCAN on nine mostly stiff crystals without moments, the gap's dE/d ln V was on average 1.0 eV from the measured one and its dE/dP 7 meV per GPa, though a soft crystal's error per GPa can be many times that."}, "notes": ["The remaining notes are on the crystal's structure and ground state.", "r²SCAN binds monovalent Cu in oxides too weakly against divalent Cu and the metal, by about 0.1 eV for each Cu atom in our test against measurement. So it makes Cu₂O unstable against CuO and Cu, though the real one is stable.", "r²SCAN puts Cu's and Ag's filled d levels too high, so such a compound's gap is typically 0.8 to 1.5 eV too narrow, and can close."], "structure": {"cell": {"a": 2.905, "c": 11.375}, "sites": [["Cu", "2d", "1/3", "2/3", 0.2534], ["Ga", "1a", 0, 0, 0], ["Al", "1b", 0, 0, 0.5], ["O", "2d", "1/3", "2/3", 0.0905], ["O", "2d", "1/3", "2/3", 0.4167]], "relaxed_in": "r²SCAN", "starting_structure": "a calculated one from the Open Quantum Materials Database"}, "values": {"gap_slope_with_pressure_meV_per_GPa": 23.8, "gap_slope_with_log_volume_eV": -4.13, "least_direct_gap_slope_with_log_volume_eV": -5.19, "hydrostatic_bulk_modulus_GPa": 173}, "ground_state": {"method": "r²SCAN", "program": "dft", "energy_above_hull_meV_per_atom": 9, "band_gap_eV": 1.72, "magnetic_order": "none"}, "notes_on_the_results": {"notes": ["With 2% less and more volume (steps of 0.02 in ln V), and the shape and atoms relaxed, the pressure changes by +3.61 and −3.33 GPa, which is a bulk modulus of 173 GPa. Each 1% of volume changes a by 0.42% and c by 0.16%.", "The r²SCAN gap changes by +82 meV when squeezed and by −83 meV when stretched, so dE/d ln V is −4.13 eV and dE/dP is 23.8 meV per GPa.", "The least direct gap changes by +104 meV when squeezed and by −104 meV when stretched, so its dE/d ln V is −5.19 eV and its dE/dP is 30.0 meV per GPa."]}, "run_times": {"this_property": ["r²SCAN relaxation in a fixed cell, 5 runs (8 atoms, 676 k-points): from 4 s (1 step) to 12 s (3 steps) on 16 vCPUs, summing to 34 s.", "r²SCAN single point with band energies, 3 runs (8 atoms, 128 k-points, bands at 61 k-points): 5 to 6 s each on 4 vCPUs (AMD EPYC), summing to 16 s.", "Together these used 10 vCPU-minutes."]}}